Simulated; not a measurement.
{"formula": "Ru3Sn2S2", "space_group": "R-3m", "property": "relaxed structure and formation energy", "method": {"name": "r²SCAN", "program": "dft", "known_error": "On compounds other than oxides and halides in our tests, it missed measured formation enthalpies by 0.06 eV per atom and volumes by 1.6% on average. Its competing phases and elements may have used any of our builds. Put on one zero, their energies agreed within 0.13 meV per atom in nine of ten, but about one magnetic run in fifty ended in another state."}, "notes": ["A learned potential took the relaxation's first steps, and DFT finished it. No distortion of lower symmetry was looked for, except any that an order of spins or orbitals brings, so the crystal may be unstable against one.", "The values with spin–orbit coupling rest on a further run, with no atom moved and the spins started along c. All the others leave it out.", "The hull is built from a list of measured and predicted phases of these elements, in the same method. Most of those were relaxed by a learned potential and then loosely by DFT, which in a few left the potential's cell as it was.", "In our tests the cohesive energies of 22 transition metals missed by 0.4 eV per atom on average, and a compound carries its elements' errors in proportion.", "The states at the Fermi level are averaged over about 0.1 eV.", "A label such as Sn1 counts that element's sites, in the structure's order.", "The formation energy is relative to hcp Ru, grey Sn and orthorhombic S₈.", "Our list of phases has no other structure of this formula, so none was compared.", "The magnetic orders were compared without spin–orbit coupling, which is strong on Ru, and can change which is lowest.", "r²SCAN can give a metal moments that are too large, or that the real one lacks, and can choose the wrong order."], "caution": "Some of these results are doubtful; see the notes after them.", "values": {"formation_energy_eV_per_atom": -0.295, "energy_above_hull_meV_per_atom": 78, "cohesive_energy_eV_per_atom": 4.77, "band_gap_eV": 0.0, "states_at_fermi_level_per_eV_per_atom": 0.37, "unenhanced_sommerfeld_coefficient_mJ_per_K2_per_mol_of_atoms": 0.86, "density_g_per_cm3": 8.15, "volume_Å3_per_atom": 17.61, "magnetic_order": "antiferromagnetic", "kind_of_order_is_decided_in_this_method": false, "net_moment_μB_per_formula_unit": 0.0, "formation_energy_with_spin_orbit_eV_per_atom": -0.292, "band_gap_with_spin_orbit_eV": 0.0, "states_at_fermi_level_with_spin_orbit_per_eV_per_atom": 0.37, "dimensions_of_bonding": 3, "is_polar": false, "nearest_neighbours_Å": {"Ru–S": 2.31, "Ru–Sn": 2.77}, "neighbours": {"Ru": "2 S at 2.31 Å (180° apart), 4 Sn (2 at 2.77 and 2 at 2.82 Å) and 4 Ru at 2.82 Å", "Sn1": "6 Ru at 2.77 Å and 6 S at 3.31 Å [2 more S at 3.88 Å]", "Sn2": "6 Ru at 2.82 Å and 2 S at 2.85 Å", "S": "3 Ru at 2.31 Å and 4 Sn (1 at 2.85 and 3 at 3.31 Å)"}, "shortest_distances_of_other_pairs_Å": {"Sn–Sn": 3.95}, "lowest_mixture_of_other_formulas": [{"formula": "Ru2Sn3", "space_group": "P-4c2", "share_of_atoms": 0.476, "formation_energy_eV_per_atom": -0.151, "structure_is_from": "the Materials Project"}, {"formula": "RuS2", "space_group": "Pa-3", "share_of_atoms": 0.429, "formation_energy_eV_per_atom": -0.703, "structure_is_from": "the Materials Project"}, {"formula": "Ru", "share_of_atoms": 0.095}], "energy_above_that_mixture_meV_per_atom": 78}, "structure": {"cell": {"a": 5.633, "c": 13.455}, "sites": [["Ru", "9d", 0.5, 0, 0.5], ["Sn", "3a", 0, 0, 0], ["Sn", "3b", 0, 0, 0.5], ["S", "6c", 0, 0, 0.2886]], "relaxed_in": "r²SCAN", "before_relaxation": {"source": "a calculated one from the Alexandria database", "space_group": "R-3m", "cell": {"a": 5.679, "c": 13.491}, "sites": [["Ru", "9d", 0.5, 0, 0.5], ["Sn", "3a", 0, 0, 0], ["Sn", "3b", 0, 0, 0.5], ["S", "6c", 0, 0, 0.2882]]}}, "notes_on_the_results": {"notes": ["Through its 6 S, Sn1 shares edges with 6 Sn, and corners with 6 Sn (Sn–S–Sn 80°). Through its 2 S, Sn2 shares corners with 6 Sn (Sn–S–Sn 80°). That count leaves out Ru.", "The magnetic order is undecided, since the lowest states are too close to rank with confidence."]}, "run_times": {"relaxation_and_ground_state": ["The learned potential PET-MAD, first guess at the structure, which DFT may not use (7 atoms): 9 s on 4 vCPUs (AMD EPYC).", "r²SCAN single point, 9 runs (7 atoms): from 7 s (4×4×4 k-mesh, spin-polarised) to 24 s (9×9×9 k-mesh, spin-polarised) on 4 vCPUs (AMD EPYC), summing to 2.2 min.", "r²SCAN single point, 7 runs (14 atoms, spin-polarised): from 8 s (242 k-points, light settings) to 22 s (256 k-points, light settings) on 16 vCPUs (AMD EPYC), summing to 1.7 min.", "r²SCAN relaxation, 2 runs (spin-polarised): 9 s (7 atoms, 7×7×7 k-mesh, 6 steps) and 15 s (14 atoms, 392 k-points, 4 steps) on 16 vCPUs (AMD EPYC).", "r²SCAN single point with band energies (14 atoms, 392 k-points, bands at 98 k-points, spin-polarised): 23 s on 16 vCPUs (AMD EPYC).", "r²SCAN single point with density of states (14 atoms, 108 k-points, 864-point k-mesh for the density of states, spin-polarised): 18 s on 16 vCPUs (AMD EPYC).", "r²SCAN+SOC single point with density of states (14 atoms, 108 k-points, 864-point k-mesh for the density of states): 60 s on 16 vCPUs (AMD EPYC).", "Together these used 70 vCPU-minutes."]}}